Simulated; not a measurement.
{"formula": "Mg6Ag10Ga", "space_group": "P-31m", "property": "plasma frequency and Fermi velocity", "method": {"name": "r²SCAN", "program": "The DFT code and BoltzTraP2 26.3.1", "known_error": "In our tests on 28 metals, its plasma frequencies missed the measured ones by 13% in the median and were mostly too high, most of all in the magnets Fe and FeSn, at 1.7 and 2.6 times the measured."}, "notes": ["BoltzTraP2 interpolated the bands from 4505 irreducible k-points. The sums over the Fermi surface are at 300 K, without spin–orbit coupling. The plasma frequency is Drude's, unscreened. All electrons are taken to have one mean free path λ, which isn't calculated. Correlations that make electrons heavier are left out."], "structure": {"cell": {"a": 7.936, "c": 5.647}, "sites": [["Mg", "6k", 0.3521, 0, 0.1815], ["Ag", "2c", "1/3", "2/3", 0], ["Ag", "2d", "1/3", "2/3", 0.5], ["Ag", "6k", 0.2985, 0, 0.6684], ["Ga", "1a", 0, 0, 0]], "relaxed_in": "r²SCAN", "starting_structure": "a calculated one from the Alexandria database"}, "values": {"plasma_frequency_eV": 6.55, "rms_fermi_velocity_1e5_m_per_s": 9.81, "resistivity_times_mean_free_path_1e-16_ohm_m2": 11.9, "lowest_plasma_frequency_eV": 6.52, "highest_plasma_frequency_eV": 6.56, "resistivity_times_mean_free_path_along_best_axis_1e-16_ohm_m2": 11.8, "resistivity_times_mean_free_path_along_worst_axis_1e-16_ohm_m2": 12.2}, "ground_state": {"method": "r²SCAN", "program": "dft", "energy_above_hull_meV_per_atom": 72, "magnetic_order": "none"}, "notes_on_the_results": {"notes": ["The plasma frequency is 6.56 eV in the ab plane and 6.52 along c, with a root mean square of 6.55. On their own k-mesh, these sums have 0.31 states per eV and atom at the Fermi level.", "The resistivity times λ is 11.8 × 10⁻¹⁶ Ω m² in the ab plane and 12.2 along c, with a harmonic mean of 11.9."]}, "run_times": {"this_property": ["r²SCAN single point with band energies, 19 runs (17 atoms, 175 k-points): from 17 s (bands at 95 k-points) to 70 s (bands at 644 k-points) on 16 vCPUs, summing to 11 min.", "BoltzTraP2, band interpolation and Boltzmann transport, 5 runs (17 atoms, 6 bands): from 7 s (44 irreducible k-points) to 22 s (1,524 irreducible k-points) on 4 vCPUs (Intel Xeon), summing to 64 s.", "BoltzTraP2, band interpolation and Boltzmann transport (17 atoms, 6 bands, 4,505 irreducible k-points): 84 s on 32 vCPUs (Intel Xeon).", "Together these used 3.6 vCPU-hours."]}}